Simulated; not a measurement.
{"subject": "Diffusion of one N adatom on bare monoclinic ZrO₂(-111)", "series": ["Adatoms on bare monoclinic ZrO₂(-111), in which the adatom changes", "N adatoms on bare faces of compounds and semiconductors, in which the substrate changes"], "substrate": "The cell has Zr₃₆O₇₂ and one adatom, in 11.97 × 12.18 Å at 114°, and is 24.3 Å high. The slab was cut from the bulk crystal, with 3 trilayers, of which the lowest is held. Its back is bare. Its lattice constants are r²SCAN+rVV10's. The clean slab was relaxed in each semilocal method, also from one random shake, which found nothing lower by over 0.02 eV.", "method": {"r²SCAN+rVV10": "Plane-wave PAW in the DFT code, with a cutoff of 570 eV (the middle of a smooth one), 2 × 2 k-points centred on Γ, Gaussian smearing of 0.01 eV extrapolated to zero, and a dipole correction. Spin is collinear, with a free moment. Each site and saddle is converged to 0.03 eV/Å on DFT's own forces, and each saddle's DFT curvature along its path is negative or nearly zero, unless a doubt says otherwise. Forces had an SCF tolerance of 1e-6 eV an atom, which is looser than the default. Each energy had the default, and the program's search for lower electronic states.", "rev-vdW-DF2": "Converged in the same way in the same cell, with a cutoff of 510 eV. Its points began at r²SCAN+rVV10's, and it had no search of its own for other sites or paths.", "PBEsol": "Converged in the same way in the same cell, with a cutoff of 510 eV. Its points began at r²SCAN+rVV10's, and it had no search of its own for other sites or paths.", "HSE06+D3(BJ)": "Single points on r²SCAN+rVV10's structures, at 510 eV, with the search for lower electronic states. D3 has its published weights, under which its coefficients can jump along a path, so the barriers are HSE06's without it. Only each route's highest saddle was repeated.", "search": "The learned potential PET-MAD-S v1.6.0, corrected to this case's 371 r²SCAN+rVV10 points, proposed the structures. From 30 unlike places it found 34 sites and traced 73 paths between sites. Exchange with the surface's atoms isn't covered. Every energy here is DFT's, but which sites a saddle joins, and the stability of each point in other directions, rest on that corrected potential. Routes that stop at a minimum beneath the surface weren't sought.", "left_out": "The energies have no zero-point or thermal part, and no spin–orbit coupling. The cell is neutral, and the surface has no defects but those named."}, "known_errors": ["Against 87 measured barriers on flat faces, mostly of metals, r²SCAN+rVV10's median error is 26% (0.08 eV), more often too high than too low, which misses our mark of 20%. Between cases that share an adatom or a substrate and differ by over 0.1 eV, it has the right order in 169 of 186 pairs, with a mean error of 47% of the mean difference. The measurements have errors too, and those of different laboratories sometimes differ severalfold. Only 9 of them aren't on metals (Ge(001), Si(001), TiO2(110), graphene), and there the median error is 31% (0.09 eV), or 26% in PBEsol.", "Against 26 measured adsorption energies of metal atoms, nearly all on metals, r²SCAN+rVV10's median error is 26% (0.53 eV; always guessing the measured median gives 15%), and it binds too strongly in 21. That misses our mark of 10%.", "A harder search from other starts, begun on another potential, was made for 19 random cases of this sort (4 slower ones, on the less symmetric faces above all, had not ended, and may do worse). It changed 1 of 18 barriers by over 0.03 eV (+0.12 eV), and 3 more had a value in only one of the searches. Rearranged structures are only met by chance, and it met one over 0.1 eV below the usual search's lowest in 4 of those cases. In one its lowest site was 0.1 eV (3%) lower.", "Thicker or wider slabs of this sort weren't tried with an adatom."], "meanings": "An adsorption energy is from the clean slab and the free atom, and is negative where the atom binds. A barrier for hopping is the highest saddle on the lowest route that was found from the adatom's lowest site to a copy of it, less that site's energy. A structure counts as rearranged, and not as a site, if an atom of the slab has left its place, or if the adatom lies over 2 Å below where it would touch the slab from above (by covalent radii).", "doubts": ["Some of these results are doubtful; see the notes after them."], "energies_eV": {"adsorption energy": {"r²SCAN+rVV10": -2.072, "rev-vdW-DF2": -2.451, "PBEsol": -2.895, "HSE06+D3(BJ)": -2.167}}, "not_found": ["r²SCAN+rVV10 has no barrier for hopping in the easiest direction, as its search ended with no route whose site and highest saddle it had both matched to converged ones."], "agreement_between_methods": ["The adsorption energy spans 0.823 eV among these 4 methods, or 34% of their mean size.", "They agree on the sign of each energy that more than one of them gives."], "sites_and_saddles_in_r²SCAN+rVV10": {"lowest site": {"nearest_neighbours_A": "1 O at 1.29, 1 Zr at 2.09, 1 Zr at 2.24", "height_over_the_clean_slab's_outermost_atom_A": 0.22, "most_displaced_atom_of_the_slab": "O, by 1.36 Å, with its neighbours 1 N at 1.29, 1 Zr at 2.13 Å", "adatom's_Bader_charge_e": -0.52, "adatom's_Hirshfeld_moment_muB": 0.51, "cell's_moment_muB": 1.0, "highest_filled_and_lowest_empty_level_at_the_sampled_k_points_from_the_vacuum_eV": {"r²SCAN+rVV10": [-5.53, -3.81], "HSE06+D3(BJ)": [-6.1, -3.28]}, "atoms_around_the_adatom_A": "N 0.00 0.00 0.00; O -0.87 0.50 0.81; Zr 0.97 -0.81 -1.67; Zr -1.71 0.93 -1.10; O -0.69 0.08 -2.69; O -0.24 -2.46 -1.28; O -0.36 2.56 -1.20; O 2.89 -0.90 -0.69; O -2.86 -1.00 -0.78; O 2.00 1.11 -2.17; Zr 1.58 3.13 -1.65; Zr -2.27 -3.05 -1.37; O -2.81 2.85 -0.66; O 2.10 -2.69 -2.36"}}, "clean_surface": {"band_edges_on_a_Γ_centred_2x2_mesh_from_the_vacuum_eV": {"r²SCAN+rVV10": [-6.85, -2.73], "HSE06+D3(BJ)": [-7.54, -2.34]}, "the_same_at_the_k_points_of_the_adatom's_runs,_which_can_miss_the_edges": {"r²SCAN+rVV10": [-6.85, -2.73], "HSE06+D3(BJ)": [-7.54, -2.34]}}, "free_atom": {"moment_muB": {"r²SCAN+rVV10": 3.0, "rev-vdW-DF2": 3.0, "PBEsol": 3.0, "HSE06+D3(BJ)": 3.0}}, "notes_on_the_results": {"doubts": ["The search in r²SCAN+rVV10 stopped at its limit of paths or time, with rival routes untraced, so a barrier may be too high."]}, "run_times": ["r²SCAN+rVV10 relaxation of a clean slab (108 atoms): 218 s on 16 vCPUs (AMD EPYC).", "search for sites and paths on the learned potential PET-MAD-S v1.6.0 (109 atoms): 4,153 s on 16 vCPUs (Intel Xeon).", "r²SCAN+rVV10 single points that steer the search in the DFT code, 26 runs (109 atoms): 234 to 1,391 s each on 16 vCPUs (AMD EPYC, Intel Xeon, Intel Xeon 6975P-C, Intel Xeon Platinum 8488C).", "search for sites and paths on the learned potential PET-MAD-S v1.6.0, corrected to the DFT points so far, 9 runs (109 atoms): 7,662 to 16,727 s each on 16 vCPUs (AMD EPYC).", "r²SCAN+rVV10 points that settle a minimum, and its search for lower states, in the DFT code (109 atoms): 1,042 s on 16 vCPUs (Intel Xeon).", "r²SCAN+rVV10 points that settle a saddle, and its search for lower states, in the DFT code (109 atoms): 870 s on 16 vCPUs (Intel Xeon).", "r²SCAN+rVV10 points that settle a saddle, and its search for lower states, in the DFT code, 28 runs (109 atoms): 50 to 255 s each on one H100.", "r²SCAN+rVV10 single points that steer the search in the DFT code, 23 runs (109 atoms): 14 to 32 s each on one H100.", "r²SCAN+rVV10 points that settle a minimum, and its search for lower states, in the DFT code, 4 runs (109 atoms): 114 to 190 s each on one H100.", "r²SCAN+rVV10 single point of a clean slab, with the search for lower states, in the DFT code (108 atoms): 150 s on 16 vCPUs (AMD EPYC).", "r²SCAN+rVV10 states of a free atom in the DFT code (1 atoms): 46 s on 8 vCPUs (AMD EPYC).", "r²SCAN+rVV10 single point of a clean slab, for its band edges, in the DFT code (108 atoms): 8 s on one H200.", "rev-vdW-DF2 relaxation of a clean slab, 2 runs (108 atoms): 67 to 206 s each on 16 vCPUs (AMD EPYC).", "rev-vdW-DF2 single point of a clean slab, with the search for lower states, in the DFT code (108 atoms): 173 s on 16 vCPUs (AMD EPYC).", "rev-vdW-DF2 states of a free atom in the DFT code (1 atoms): 34 s on 8 vCPUs (AMD EPYC).", "rev-vdW-DF2 points that settle a minimum, and its search for lower states, in the DFT code (109 atoms): 41 s on one H100.", "PBEsol relaxation of a clean slab, 2 runs (108 atoms): 64 to 181 s each on 16 vCPUs (AMD EPYC).", "PBEsol single point of a clean slab, with the search for lower states, in the DFT code (108 atoms): 227 s on 16 vCPUs (Intel Xeon).", "PBEsol states of a free atom in the DFT code (1 atoms): 15 s on 8 vCPUs (AMD EPYC).", "PBEsol points that settle a minimum, and its search for lower states, in the DFT code (109 atoms): 91 s on one H100.", "HSE06+D3(BJ) single point of a clean slab, with the search for lower states, in the DFT code (108 atoms): 49 s on one H200.", "HSE06+D3(BJ) states of a free atom in the DFT code (1 atoms): 25 s on 8 vCPUs (AMD EPYC).", "HSE06+D3(BJ) single point of a clean slab, for its band edges, in the DFT code (108 atoms): 12 s on one H200.", "HSE06+D3(BJ) single points, with the search for lower states, in the DFT code (109 atoms): 56 s on one H100."]}